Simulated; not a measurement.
{"formula": "BaGa4", "space_group": "I4/mmm", "property": "Bader charges", "method": {"name": "r²SCAN, with Bader's analysis of the density", "program": "our DFT code", "known_error": "In our tests on over 100 crystals, our DFT code's and VASP's mean charges of an element differed by 0.01 e in the median, and by about 0.3 e at most, in perchlorates, where our DFT code's match a calculation with all the electrons."}, "notes": ["Sites are numbered by element in the order of the structure's list, and are given only where an element's atoms differ by 0.05 e or more.", "A Bader charge is not an oxidation state: in a salt it's usually smaller, and in an alloy it also counts how the atoms share the space.", "Our own script averages the atoms' charges, and gives any maximum of the density on a bond between two like atoms of a non-metal or metalloid to those atoms.", "Electrons between the atoms, as in an electride, count as an atom's unless the density has a maximum there."], "structure": {"cell": {"a": 4.574, "c": 10.683}, "sites": [["Ba", "2a", 0, 0, 0], ["Ga", "4d", 0, 0.5, 0.25], ["Ga", "4e", 0, 0, 0.3781]], "relaxed_in": "r²SCAN", "starting_structure": "a measured one from the Crystallography Open Database"}, "values": {"mean_charges_e": {"Ba": 1.22, "Ga": -0.3}, "charges_of_unlike_sites_e": {"Ga1": -0.23, "Ga2": -0.37}, "mean_basin_volumes_Å3": {"Ba": 26.0, "Ga": 21.4}}, "ground_state": {"method": "r²SCAN", "program": "our DFT code", "energy_above_hull_meV_per_atom": 0, "magnetic_order": "none"}, "run_times": {"this_property": ["Our DFT code, r²SCAN single point with Bader charges (5 atoms, 864 k-points): 9 s on 4 vCPUs (AMD EPYC)."]}}